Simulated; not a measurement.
{"formula": "LaFeN2", "space_group": "P3_121", "property": "phonon spectrum", "method": {"name": "harmonic phonons by finite displacements in r²SCAN", "program": "The DFT code for the forces and phonopy 4.13 for the interpolation, with our own scripts for the force constants and sums", "known_error": "In our tests of r²SCAN on magnetic insulators, mostly with a U, the highest optical frequency at Γ, without any longitudinal shift, was typically 1% from the measured one and at worst 35% (17 crystals), and the entropy, which lacks the spins' part, up to 22% too low (4)."}, "notes": ["The force constants are from frozen waves at 4 distinct wavevectors, on a superlattice that is at least 11 Å across.", "The LO–TO splitting is from Born charges and ε∞ found by perturbation theory with PBEsol+U, on the crystal as relaxed in PBEsol+U, with a U of 3.5 eV on Fe, so the longitudinal modes and the highest frequency are less sure than the rest.", "The optical frequencies at Γ are without the shift of the longitudinal modes.", "The sums over the modes are given whether or not the crystal survives to each temperature, and leave out anharmonicity, thermal expansion and the spins' part.", "An instability between the calculated wavevectors could be missed, as could a weak one to a uniform strain.", "The Debye temperature is that of a Debye spectrum with the same mean frequency, and can lie far from the usual one, which rests on the sound waves.", "The dispersion's lines are in the reciprocal axes of the conventional cell, and run from Γ up to the wave that doubles the primitive cell. A point with * is interpolated, which is least sure for the lowest branches, and can make a real mode imaginary. At ζ = 0 the longitudinal modes have their shift for that direction.", "The remaining notes are on the crystal's structure and ground state.", "r²SCAN can choose the wrong magnetic order, or give one to a crystal that really has none."], "caution": "The crystal's structure or ground state is in some doubt; see the notes after the results.", "structure": {"cell": {"a": 5.628, "c": 6.458}, "sites": [["La", "3a", 0.3489, 0, "1/3"], ["Fe", "3b", 0.4182, 0, "5/6"], ["N", "6c", 0.1202, 0.6908, 0.9534]], "relaxed_in": "r²SCAN", "starting_structure": "a calculated one from the Alexandria database"}, "values": {"has_imaginary_modes": false, "highest_frequency_cm-1": 707, "optical_frequencies_at_gamma_cm-1": [108, 108, 122, 124, 124, 136, 178, 178, 184, 202, 227, 227, 263, 263, 269, 289, 289, 322, 330, 338, 338, 361, 366, 366, 384, 435, 435, 645, 645, 650, 661, 705, 705], "highest_longitudinal_frequency_at_gamma_cm-1": 706, "frequencies_at_zone_boundary_cm-1": {"M": [66, 78, 86, 97, 104, 114, 114, 126, 130, 175, 185, 198, 205, 218, 220, 236, 255, 291, 298, 298, 317, 332, 340, 354, 355, 361, 370, 425, 448, 456, 643, 658, 665, 697, 697, 705], "A": [74, 80, 80, 83, 123, 123, 128, 128, 145, 176, 181, 181, 208, 208, 208, 264, 284, 284, 303, 307, 307, 340, 340, 347, 356, 361, 361, 387, 442, 442, 643, 646, 646, 703, 703, 705], "L": [79, 82, 92, 97, 111, 112, 123, 133, 146, 172, 177, 188, 202, 213, 235, 268, 270, 290, 291, 298, 302, 339, 341, 344, 365, 373, 381, 403, 441, 450, 643, 656, 661, 696, 698, 704]}, "dispersion_cm-1": {"(ζ, 0, 0)": {"ζ = 0": [0, 0, 0, 108, 108, 122, 124, 124, 136, 178, 184, 202, 210, 227, 230, 263, 267, 269, 289, 290, 322, 330, 338, 338, 361, 366, 384, 398, 435, 442, 645, 650, 661, 692, 705, 706], "ζ = 1/4*": [52, 52, 89, 94, 102, 110, 120, 126, 131, 178, 186, 196, 200, 225, 234, 241, 250, 283, 294, 305, 317, 330, 340, 344, 362, 363, 375, 415, 443, 447, 644, 654, 663, 693, 702, 705], "ζ = 1/2": [66, 78, 86, 97, 104, 114, 114, 126, 130, 175, 185, 198, 205, 218, 220, 236, 255, 291, 298, 298, 317, 332, 340, 354, 355, 361, 370, 425, 448, 456, 643, 658, 665, 697, 697, 705]}, "(ζ, ζ, 0)": {"ζ = 0": [0, 0, 0, 108, 108, 122, 124, 124, 136, 178, 184, 202, 210, 227, 230, 263, 267, 269, 289, 290, 322, 330, 338, 338, 361, 366, 384, 398, 435, 442, 645, 650, 661, 692, 705, 706], "ζ = 1/3*": [69, 69, 87, 97, 97, 112, 123, 131, 131, 183, 183, 188, 214, 214, 214, 232, 277, 277, 302, 302, 304, 339, 339, 359, 360, 360, 362, 437, 437, 456, 649, 660, 660, 696, 696, 707], "ζ = 1/2": [66, 78, 86, 97, 104, 114, 114, 126, 130, 175, 185, 198, 205, 218, 220, 236, 255, 291, 298, 298, 317, 332, 340, 354, 355, 361, 370, 425, 448, 456, 643, 658, 665, 697, 697, 705]}, "(0, 0, ζ)": {"ζ = 0": [0, 0, 0, 108, 108, 122, 124, 124, 136, 178, 178, 202, 208, 227, 227, 263, 263, 276, 289, 289, 330, 332, 338, 338, 361, 366, 366, 431, 435, 435, 645, 645, 650, 699, 705, 705], "ζ = 1/4*": [42, 42, 73, 103, 114, 114, 127, 133, 135, 176, 179, 188, 206, 213, 239, 254, 265, 291, 293, 301, 313, 335, 344, 344, 356, 361, 368, 406, 434, 446, 644, 645, 648, 700, 704, 705], "ζ = 1/2": [74, 80, 80, 83, 123, 123, 128, 128, 145, 176, 181, 181, 208, 208, 208, 264, 284, 284, 303, 307, 307, 340, 340, 347, 356, 361, 361, 387, 442, 442, 643, 646, 646, 703, 703, 705]}}, "density_of_states": {"bin_width_cm-1": 40, "percent_of_modes": [0, 5, 12, 8, 8, 9, 5, 11, 10, 7, 4, 4, 0, 0, 0, 0, 8, 8]}, "mean_frequency_cm-1": 314, "mean_frequency_by_element_cm-1": {"La": 125, "Fe": 271, "N": 431}, "debye_temperature_of_the_mean_frequency_K": 603, "widest_gap_cm-1": 187, "branch_groups": [{"branches": 9, "range_cm-1": [0, 146], "kinetic_energy_percent": {"La": 83, "Fe": 10}}, {"branches": 21, "range_cm-1": [171, 456], "kinetic_energy_percent": {"N": 57, "Fe": 36}}, {"branches": 3, "range_cm-1": [643, 665], "kinetic_energy_percent": {"N": 90, "Fe": 10}}, {"branches": 3, "range_cm-1": [683, 707], "kinetic_energy_percent": {"N": 94}}], "zero_point_energy_meV_per_atom": 58.5, "vibrational_free_energy_meV_per_atom": {"50 K": 58, "100 K": 56, "200 K": 45, "298 K": 26, "600 K": -71, "1000 K": -255}, "vibrational_entropy_J_per_K_mol_atoms": {"50 K": 1.7, "100 K": 6.1, "200 K": 15.1, "298 K": 22.5, "600 K": 37.9, "1000 K": 50.2}, "isochoric_heat_capacity_J_per_K_mol_atoms": {"50 K": 3.7, "100 K": 9.4, "200 K": 16.7, "298 K": 20.1, "600 K": 23.4, "1000 K": 24.4}, "isochoric_specific_heat_at_298_K_J_per_g_K": 0.361, "mean_on_site_force_constant_N_per_m": {"La": 154, "Fe": 292, "N": 180}, "rms_displacement_along_one_axis_at_298_K_Å": {"La": 0.073, "Fe": 0.064, "N": 0.086}, "rms_displacement_along_one_axis_at_0_K_Å": {"La": 0.034, "Fe": 0.037, "N": 0.059}, "rms_displacement_by_axis_at_298_K_Å": {"La": {"c": 0.071, "perpendicular to c": 0.075}, "Fe": {"c": 0.063, "perpendicular to c": 0.065}, "N": {"c": 0.083, "perpendicular to c": 0.088}}}, "ground_state": {"method": "r²SCAN", "program": "dft", "energy_above_hull_meV_per_atom": 0, "magnetic_order": "antiferromagnetic"}, "notes_on_the_results": {"notes": ["The zone's boundary is listed only where a wave doubles the cell. The softest mode there has 84% of its kinetic energy on La, and moves the atoms mostly perpendicular to c. La moves furthest.", "The forces are those of its calculated antiferromagnetic order at 0 K.", "The remaining notes are on the crystal's structure and ground state.", "Without a U, the gap in r²SCAN of a compound with moments on an open d shell can be several times too narrow."]}, "run_times": {"this_property": ["r²SCAN single point, 58 runs (spin-polarised): from 20 s (24 atoms, 72 k-points) to 54 s (48 atoms, 36 k-points) on 16 vCPUs (AMD EPYC), summing to 39 min.", "PBEsol+U single point (24 atoms, 36 k-points, spin-polarised): 15 s on 4 vCPUs (AMD EPYC).", "PBEsol+U single point (24 atoms, 144 k-points, spin-polarised): 16 s on 16 vCPUs (AMD EPYC).", "PBEsol+U relaxation (24 atoms, 36 k-points, spin-polarised, 5 steps): 15 s on 16 vCPUs (AMD EPYC).", "PBEsol+U single point with band energies, 2 runs (24 atoms, 144 k-points, spin-polarised): 26 s (bands at 24 k-points) and 41 s (bands at 52 k-points) on 16 vCPUs (AMD EPYC).", "PBEsol+U DFPT permittivity and Born charges with their ground state (24 atoms, 75 k-points, further k-points of its own for the field's response, spin-polarised): 66 s on 16 vCPUs (AMD EPYC).", "phonopy, phonon spectrum and thermal properties from given force constants (12 atoms): 4 s on 4 vCPUs (AMD EPYC).", "phonopy, phonon density of states from given force constants (12 atoms): 3 s on 4 vCPUs (AMD EPYC).", "phonopy, phonon dispersion from given force constants (12 atoms): 2 s on 4 vCPUs (AMD EPYC).", "Together these used 11 vCPU-hours."]}}